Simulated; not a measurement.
{"formula": "SrIr2Ga2", "space_group": "Fddd", "property": "optical response and colour of a metal", "method": {"name": "r²SCAN", "program": "dft", "known_error": "In our tests on 21 metals, its reflectance near 633 nm missed the measured one by 4 percentage points in the median, but by 19 to 28 in copper, TiN and AuAl₂, and in an earlier test by 38 in VN."}, "notes": ["The spectrum is that of independent particles, without local fields or spin–orbit coupling. The free electrons' damping isn't calculated, but taken as 0.1 eV. The transitions between bands are smeared by 0.1 eV, and their lifetimes, which would smooth peaks and dips, are left out.", "A reflectance is a flat surface's at normal incidence, and the colour is that of its mirror reflection in daylight. They and ε are means over polarisations. The film is free-standing and has that mean ε, and the sunlight is AM1.5G. The sphere is far smaller than the wavelength, and a value for a range is a mean over photon energy. The dip is the lowest clear local minimum from 390 to 750 nm, and its place is only rough."], "caution": "Some of these results are doubtful; see the notes after them.", "values": {"unscreened_plasma_energy_of_free_electrons_eV": null, "polarisation_of_plasmon_and_onset": "none, as they are those of the mean ε", "lowest_plasmon_eV": null, "interband_onset_eV": null, "reflectance_percent": {"450 nm": 48, "550 nm": 44, "633 nm": 43, "650 nm": 43}, "permittivity_at_633_nm": {"ε1": 3.5, "ε2": 14}, "dip_in_reflectance": {"wavelength_nm": 660, "reflectance_percent": 43}, "interband_ε2": {"0.5 eV": 58, "0.75 eV": 46, "1 eV": 29, "1.25 eV": 23, "1.5 eV": 19, "2 eV": 14, "3 eV": 13, "5 eV": 4.9}, "colour_CIELAB": {"L*": 72, "a*": 1, "b*": -3, "C*": 3}, "sunlight_absorbed_by_an_opaque_piece_percent": 50, "daylight_through_a_10_nm_film_percent": 32, "width_of_hyperbolic_range_eV": 0.0, "absorption_of_a_small_sphere_in_water_um2_per_um3": {"400 to 700 nm": 15, "700 to 1350 nm": 6.5}, "mean_interband_ε2_from_800_to_2500_nm": 33}, "structure": {"origin_choice": 2, "cell": {"a": 5.797, "b": 10.445, "c": 13.5}, "sites": [["Sr", "8a", 0.125, 0.125, 0.125], ["Ir", "16g", 0.125, 0.125, 0.5082], ["Ga", "16f", 0.125, 0.4428, 0.125]], "relaxed_in": "r²SCAN", "starting_structure": "a guess, made by putting other elements into another crystal's structure, and relaxing or resizing it with learned potentials"}, "ground_state": {"method": "r²SCAN", "program": "dft", "energy_above_hull_meV_per_atom": 0, "magnetic_order": "none"}, "notes_on_the_results": {"notes": ["In this method it is a semimetal, whose few free carriers depend on how the Fermi level is smeared. Their plasma energy comes out about 0.6 eV (0.3 along a, 0.5 along b and 0.9 along c), which is too rough to count as a value, and the plasmon gets none either.", "The mean ε₂ of the transitions between bands is already over 1 at 0.3 eV, the lowest energy that is looked at, so no onset is given.", "At 633 nm, by axis, ε is 6.5 + 9.8i along a, 7.2 + 10i along b and −3.1 + 21i along c. Depending on the polarisation, it reflects 36% along a, 37% along b and 58% along c, a contrast of 22 points.", "The absorption of a small sphere of it in water has no strong, clear peak between 0.5 and 5 eV, but rises to 61 μm² per μm³ by 5 eV. The sphere's plasmon needs ε₁ near −3.5 and a small ε₂.", "From 3.24 eV to 5.19 eV, ε₁ is negative for one polarisation and positive for another, and that is the widest of several such stretches. But to count as hyperbolic it has to be larger in size than ε₂ in both, and no such range is 0.05 eV wide. Within that stretch it comes nearest at 3.88 eV, where ε is −0.27 + 6.9i along a, 1.7 + 9.1i along b and −2.2 + 5.3i along c.", "The remaining notes are on the crystal's structure and ground state.", "The ground state's bands, in r²SCAN, touch or overlap only slightly, and that functional can close a real gap."]}, "run_times": {"this_property": ["r²SCAN single point with independent-particle optics (10 atoms, 360 k-points, 159 bands, k·p interpolation between the k-points): 3.2 min on 4 vCPUs (AMD EPYC)."]}}